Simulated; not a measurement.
{"formula": "Hf2VAl3", "space_group": "R-3m", "property": "magnetic moments under pressure", "method": {"name": "r²SCAN, from cells of slightly less and more volume with the shape and atoms relaxed, at 0 K", "program": "dft", "known_error": "In our tests of r²SCAN on three strongly magnetic metals, the net moment's fall with pressure was within 12% of the measured one in two of them, but three times too small in YFe₂, and in 29 crystals whose d ln m/d ln V was 1 or more, another meta-GGA found no magnetic order in half, and typically differed by a factor of two in the rest."}, "notes": ["The values leave out spin–orbit coupling.", "The remaining notes are on the crystal's structure and ground state.", "r²SCAN can give a metal moments that are too large, or that the real one lacks, and can choose the wrong order."], "structure": {"cell": {"a": 5.273, "c": 12.962}, "sites": [["Hf", "6c", 0, 0, 0.3723], ["V", "3a", 0, 0, 0], ["Al", "9d", 0.5, 0, 0.5]], "relaxed_in": "r²SCAN", "starting_structure": "a calculated one, made by putting other elements into a structure from the Materials Project or the Crystallography Open Database and relaxing it with the learned potential PET-OMat"}, "values": {"log_moment_slope_with_log_volume": 1.23, "hydrostatic_bulk_modulus_GPa": 128}, "ground_state": {"method": "r²SCAN", "program": "dft", "energy_above_hull_meV_per_atom": 0, "magnetic_order": "antiferromagnetic"}, "notes_on_the_results": {"notes": ["With 2% less and more volume (steps of 0.02 in ln V), and the shape and atoms relaxed, in the same magnetic order, the pressure changes by +2.66 and −2.45 GPa, which is a bulk modulus of 128 GPa. Each 1% of volume changes a by 0.34% and c by 0.32%.", "The integral of the spin density's size, which is 0.65 μB per atom, changes by −2.49% when squeezed and by +2.45% when stretched, so d ln m/d ln V is 1.23."]}, "run_times": {"this_property": ["r²SCAN relaxation in a fixed cell, 5 runs (12 atoms, 500 k-points, spin-polarised): from 15 s to 18 s (both of those: 2 steps) on 16 vCPUs (AMD EPYC), summing to 81 s."]}}